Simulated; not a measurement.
{"formula": "RhRuF6", "space_group": "R-3", "property": "lattice thermal conductivity", "of": {"temperature_K": 600}, "method": {"name": "the phonons' Boltzmann equation with three-phonon, four-phonon and isotope scattering but none by spins, and wave-like tunnelling between branches, on forces from r²SCAN", "program": "The DFT code, phono3py 4.13 and FourPhonon 1.3, with our own scripts for the force constants", "known_error": "In our test of r²SCAN near 300 K on 7 crystals with such strongly damped phonons, it was typically a factor of 1.4 from the measured value, and mostly too low. None of those was a metal or a magnet, or held hydrogen."}, "notes": ["The crystal is taken as perfectly ordered, and any mixing of its elements on one kind of site, as in a solid solution, would usually lower the conductivity, and greatly if their masses differ widely.", "The conductivity is a mean over directions, for the perfect lattice as it is at 0 K, whether or not that survives to this temperature.", "The force constants were fitted to the forces in 84 randomly displaced supercells, with Born charges found by perturbation theory with PBEsol+U, on the crystal as relaxed in that, with a U of 3.5 eV on Ru.", "The strongest bonds set the cubic forces' share, which says little of a loosely held atom.", "The carriers' medians are weighted by the heat that each mode carries, and that of the free path needn't be the product of the other two. These medians follow whichever modes still carry the heat, so more scattering can raise them.", "Branches are counted from the lowest at each wavevector.", "The phonons' mesh has 1,089 wavevectors, and a listed mode's share of the heat is that of all its equivalent wavevectors together. The modes nearest Γ also stand for the longer waves that the mesh misses, so their shares, and those of the lowest frequencies, depend on the mesh. The four-phonon rates are sampled at random, so the lifetime and share of a mode that is scattered mostly that way can be far off.", "Tunnelling between branches is in the conductivity, and is left out of the shares of the heat and of the medians.", "The heat capacity and the diffusivity too are the vibrations' alone.", "Wavevectors q are in the reciprocal axes of the conventional cell.", "The remaining notes are on the crystal's structure and ground state.", "r²SCAN can choose the wrong magnetic order, or give one to a crystal that really has none."], "caution": "Some of these results are doubtful; see the notes after them.", "structure": {"cell": {"a": 4.935, "c": 13.653}, "sites": [["Rh", "3a", 0, 0, 0], ["Ru", "3b", 0, 0, 0.5], ["F", "18f", 0.0048, 0.3414, 0.2508]], "relaxed_in": "r²SCAN", "starting_structure": "a calculated one from the Open Quantum Materials Database"}, "values": {"conductivity_W_per_m_K": 9.1, "conductivity_by_axis_W_per_m_K": {"a": 7.8, "b": 7.8, "c": 12}, "isotopically_pure_conductivity_W_per_m_K": 9.2, "conductivity_in_100_nm_grains_W_per_m_K": 7.1, "conductivity_by_axis_within_one_100_nm_grain_W_per_m_K": {"a": 6.1, "b": 6.1, "c": 9.1}, "frequency_below_which_heat_is_carried_in_100_nm_grains_cm-1": {"50%": 89, "90%": 189}, "percent_of_heat_by_the_lowest_three_branches_in_100_nm_grains": 82, "lattice_thermal_diffusivity_mm2_per_s": 2.8, "isochoric_heat_capacity_MJ_per_m3_K": 3.25, "heat_carriers": {"median_free_path_nm": 21, "median_speed_km_per_s": 3.5, "median_lifetime_ps": 5.6, "percent_of_heat_capacity_that_carries_half_the_heat": 2.2}, "frequency_below_which_heat_is_carried_cm-1": {"50%": 78, "90%": 170}, "percent_of_heat_by_frequency_cm-1": {"0 to 25": 11, "25 to 50": 16, "50 to 75": 20, "75 to 100": 22, "100 to 125": 14, "125 to 150": 5, "150 to 175": 3, "175 to 200": 3, "200 to 225": 2, "225 to 250": 1, "over 250": 4}, "percent_of_heat_by_branch": {"1": 33, "2": 31, "3": 22, "4": 1, "5": 2, "6": 3, "7 to 24": 8}, "modes_that_carry_the_most_heat": [{"branch": 2, "at": "q = (1/11, 0, 0)", "equivalent_wavevectors": 6, "frequency_cm-1": 21, "speed_km_per_s": 4.0, "lifetime_ps": 45, "percent_of_heat": 3.4}, {"branch": 3, "at": "q = (1/11, 0, 0)", "equivalent_wavevectors": 6, "frequency_cm-1": 33, "speed_km_per_s": 5.5, "lifetime_ps": 23, "percent_of_heat": 3.2}, {"branch": 1, "at": "q = (1/11, 0, 0)", "equivalent_wavevectors": 6, "frequency_cm-1": 19, "speed_km_per_s": 3.4, "lifetime_ps": 59, "percent_of_heat": 3.0}, {"branch": 1, "at": "q = (0, 1/11, 1/3)", "equivalent_wavevectors": 6, "frequency_cm-1": 24, "speed_km_per_s": 3.3, "lifetime_ps": 33, "percent_of_heat": 1.7}, {"branch": 2, "at": "q = (0, 1/11, 1/3)", "equivalent_wavevectors": 6, "frequency_cm-1": 25, "speed_km_per_s": 3.2, "lifetime_ps": 33, "percent_of_heat": 1.5}, {"branch": 1, "at": "q = (1/11, 0, 1/3)", "equivalent_wavevectors": 6, "frequency_cm-1": 22, "speed_km_per_s": 2.2, "lifetime_ps": 45, "percent_of_heat": 1.0}, {"branch": 3, "at": "q = (0, 1/11, 1/3)", "equivalent_wavevectors": 6, "frequency_cm-1": 61, "speed_km_per_s": 5.7, "lifetime_ps": 6.3, "percent_of_heat": 0.9}, {"branch": 2, "at": "q = (1/11, 1/11, 1/3)", "equivalent_wavevectors": 6, "frequency_cm-1": 39, "speed_km_per_s": 4.0, "lifetime_ps": 16, "percent_of_heat": 0.9}], "heat_capacity_weighted_anharmonic_linewidth_percent_of_frequency": 4.1, "cubic_forces_at_classical_thermal_displacements_percent_of_harmonic": 24, "four_phonon_percent_of_heat_carrying_phonons_scattering": 17, "tunnelling_percent_of_conductivity": 6}, "ground_state": {"method": "r²SCAN", "program": "dft", "energy_above_hull_meV_per_atom": 0, "magnetic_order": "antiferromagnetic", "kind_of_order_is_decided_in_this_method": false}, "notes_on_the_results": {"notes": ["The forces are those of the antiferromagnetic state that was calculated, at 0 K. Its spins then have less symmetry than the crystal, so the fit averages the force constants over their domains, and misses the harmonic forces by 1.8%. Heat that the spins carry is left out, and so is their scattering of phonons. That scattering would lower the lattice's part, above all where the spins are disordered. In our test at 300 K, MnF₂, MnO and MnTe, and NiO and Fe₂O₃ with a U, came out at 0.7 to 1.4 times their measured conductivities, but Cr₂O₃ at 3.4 times.", "The conductivity would be 22% higher without four-phonon scattering, and 1% lower in the relaxation-time approximation.", "Our own correction for the longest sound waves, which phono3py's mesh samples poorly, gives 8% of the conductivity.", "The grains' walls are taken to scatter every phonon. The conductivity in grains includes 0.57 W/(m K) of tunnelling, which was calculated again with the walls' scattering added to the modes' widths. The values by axis within one grain include tunnelling.", "Tunnelling isn't calculated again for the mean values without four-phonon scattering and with one isotope of each element, but is held at 0.56 W/(m K).", "By the fitted force constants, the lowest optical mode at Γ is 161 cm⁻¹, with 100% of its kinetic energy on F; and the lowest mode of the waves that double the cell, at q = (0, 1/2, 1), is 89 cm⁻¹, with 37% of its kinetic energy on Rh, 35% on Ru and 28% on F. A mode can be low because its atoms are heavy, so these shares needn't show which atom is held most loosely.", "At 600 K its phonons are strongly damped. Heat then also shifts their frequencies, which is left out, and can change the value by a third or more.", "A separate calculation of its harmonic spectrum, by frozen waves, found no imaginary mode at its own wavevectors.", "The remaining notes are on the crystal's structure and ground state.", "The magnetic order is undecided, since the lowest states are too close to rank with confidence.", "Without a U, the gap in r²SCAN of a compound with moments on an open d shell can be several times too narrow.", "The ground state leaves out spin–orbit coupling, which is strong on Ru, and can change or remove the moments, and with them the order and any gap."]}, "run_times": {"this_property": ["Drawing of randomly displaced supercells: 2 s on 4 vCPUs (Intel Xeon).", "r²SCAN single point, 88 runs (spin-polarised): from 23 s (48 atoms, 12 k-points) to 1.7 min (80 atoms, 2×2×2 k-mesh) on 16 vCPUs (AMD EPYC), summing to 64 min.", "PBEsol+U single point, 4 runs (16 atoms, spin-polarised): from 6 s (32 k-points, light settings) to 11 s (60 k-points) on 4 vCPUs (AMD EPYC), summing to 34 s.", "PBEsol+U single point (16 atoms, 200 k-points, spin-polarised): 13 s on 16 vCPUs (AMD EPYC).", "PBEsol+U search for the lowest filling of the orbitals, 2 runs (16 atoms, 18 k-points, spin-polarised, light settings): 4 to 34 s each on 4 vCPUs (AMD EPYC).", "PBEsol+U relaxation (16 atoms, 60 k-points, spin-polarised, 5 steps): 12 s on 16 vCPUs (AMD EPYC).", "PBEsol+U single point with band energies, 3 runs (16 atoms, 200 k-points, spin-polarised): from 18 s (bands at 36 k-points) to 30 s (bands at 197 k-points) on 16 vCPUs (AMD EPYC), summing to 71 s.", "PBEsol+U DFPT permittivity and Born charges with their ground state (16 atoms, 120 k-points, further k-points of its own for the field's response, spin-polarised): 68 s on 16 vCPUs (AMD EPYC).", "phono3py and FourPhonon, phonon Boltzmann transport with three-phonon scattering and randomly sampled four-phonon processes, after a fit of force constants to given forces (8 atoms, 1,089 three-phonon q-points): 3.2 min on 16 vCPUs (AMD EPYC).", "Together these used 19 vCPU-hours."]}}